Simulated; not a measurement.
{"material": "amorphous Ta₇₈Hf₁₇Si₅ oxide", "nominal_atomic_percent": {"Hf": 5.01, "O": 70.5, "Si": 1.47, "Ta": 23.01}, "how_its_cells_were_made": "The learned potential PET-MAD-S 1.6 cooled 6 melts of about 100 atoms (starting temperature 4100 to 4500 K) at 91 to 99 K/ps, with its pressure corrected to DFT's, to 45% of their starting temperature, and then to 300 K in a few ps. VASP, in r²SCAN+rVV10 without spin, then relaxed each glass's atoms and volume at 0 K. Springs kept the hot anions from pairing. So fast a quench leaves more disorder than a real glass has, and the composition may really crystallise or unmix.", "cell": "Number 1 of 6. One cell's values scatter about the glass's.", "atoms_in_the_cell": {"Hf": 5, "O": 72, "Si": 1, "Ta": 24}, "structure": {"method": "A learned potential's quench, last relaxed in r²SCAN+rVV10 by our DFT code.", "cubic_cell_side_angstrom": 10.876, "positions_angstrom": {"Hf": [[3.7, 6.52, 3.21], [8.16, 8.77, 9.81], [0.52, 5.19, 1.31], [3.7, 3.67, 1.21], [3.35, 8.13, 8.83]], "O": [[4.31, 9.91, 8.26], [3.16, 1.78, 1.74], [1.7, 9.23, 8.6], [7.81, 2.43, 10.4], [10.68, 0.08, 8.71], [4.51, 6.42, 9.3], [5.1, 7.5, 1.98], [0.06, 5.29, 5.75], [8.7, 3.82, 7.07], [7.11, 6.31, 0.08], [6.26, 0.32, 6.49], [10.56, 8.13, 7.3], [10.55, 2.81, 8.85], [0.61, 5.18, 10.04], [8.53, 4.19, 4.32], [8.54, 1.4, 7.71], [10.87, 5.34, 3.21], [8.31, 9.59, 7.71], [1.58, 0.05, 4.11], [10.37, 10.79, 6.05], [10.05, 5.61, 8.09], [2.05, 1.6, 9.99], [7.2, 4.01, 2.03], [5.79, 2.74, 4.27], [3.82, 8.4, 0.13], [9.9, 3.84, 1.18], [1.73, 6.74, 7.63], [8.37, 1.42, 4.79], [3.42, 3.91, 9.5], [7.96, 10.85, 9.93], [1.53, 3.9, 7.7], [2.38, 0.65, 7.25], [1.81, 8.98, 5.79], [5.47, 2.7, 0.42], [4.05, 10.76, 5.43], [8.64, 8.98, 1.04], [0.05, 2.04, 2.83], [6.16, 5.52, 7.16], [10.01, 8.08, 9.87], [8.35, 9.44, 5.13], [0.19, 7.21, 1.27], [4.43, 0.02, 10.87], [2.8, 2.77, 4.94], [8.44, 1.82, 2.21], [3.73, 4.34, 3.06], [8.48, 6.21, 6.07], [5.45, 1.27, 8.84], [6.25, 8.67, 10.67], [6.68, 7.99, 6.17], [8.52, 4.76, 9.86], [1.84, 7.3, 10.09], [1.57, 9.93, 0.83], [5.13, 5.05, 0.68], [3.97, 10.21, 2.56], [9.84, 10.36, 3.27], [1.76, 3.67, 0.7], [6.48, 0.19, 1.24], [4.68, 2.77, 6.96], [5.18, 5.7, 4.43], [2.31, 6.37, 4.71], [10.82, 2.41, 5.63], [8.53, 7.1, 3.21], [10.31, 7.62, 4.94], [7.97, 7.23, 8.36], [4.01, 7.68, 7.04], [3.87, 5.07, 6.49], [2.57, 6.08, 1.5], [6.3, 4.21, 9.08], [6.67, 9.3, 2.9], [2.37, 8.25, 2.89], [10.25, 1.37, 0.32], [4.3, 8.13, 4.54]], "Si": [[9.88, 2.28, 1.6]], "Ta": [[8.09, 0.23, 6.31], [1.44, 3.48, 9.54], [0.99, 10.31, 7.28], [5.3, 6.87, 0.11], [3.15, 9.67, 4.27], [4.66, 4.33, 8.07], [7.54, 2.83, 3.57], [1.82, 8.02, 1.04], [5.25, 6.89, 5.98], [4.22, 3.73, 4.98], [9.44, 1.24, 9.43], [5.35, 9.55, 1.45], [10.79, 0.8, 4.28], [7.04, 4.27, 0.16], [2.71, 0.54, 0.49], [10.62, 3.75, 6.88], [8.5, 9.0, 2.84], [7.98, 5.25, 8.1], [4.48, 0.55, 7.28], [1.11, 7.11, 5.86], [9.49, 5.87, 4.31], [0.24, 6.93, 8.94], [6.32, 1.18, 10.5], [8.68, 8.09, 6.47]]}}, "density": {"method": "The volume that VASP's r²SCAN+rVV10 gave after the learned potential's quench.", "known_error": "It was 4% from the measured density (root mean square) in 45 oxide glasses and dense films.", "g_per_cm3": 8.28}, "thermal_conductivity": {"method": "Calculated by the harmonic theory of Allen and Feldman, in r²SCAN+rVV10 without spin, by our plane-wave PAW DFT code. That relaxed the cell's atoms again at its volume, to 0.003 eV/Å, and found its force constants by perturbation theory, at 500 eV and Γ. They were interpolated to 4×4×4 wavevectors, with the long-ranged forces of the Born charges. A mode's diffusivity sums its couplings to the others by the heat flux, and we gave that sum's delta function a Gaussian's standard deviation of 1.1 meV, which is four spacings of the lower half of the modes. The modes have Bose–Einstein statistics, and the structure is frozen at every temperature. Anharmonicity, the long free paths of sound waves, any electrons' heat and a film's interfaces are left out.", "known_error": "It usually reads low, and it failed its check on films. For about 55 bulk oxide glasses at room temperature, it gave a median 0.8 of the measured value, and 0.65 to 1.1 for eight in ten. About a quarter of those were measured as diffusivities, which we multiplied by our own heat capacities. For 19 oxide and nitride films the median was 0.8 too, but that range was 0.5 to 1.6, and it predicted the changes between one laboratory's films no better than assuming none. In–Zn and In–Ga–Zn oxides read 0.45 to 0.75, and no oxide of Hf or Zr could be checked. Other temperatures are nearly unchecked, and the cold values can be much lower still, as Si₃N₄'s was at 100 K.", "at_300_k_w_per_m_k": 0.74, "along_x_y_and_z_at_300_k_w_per_m_k": [0.682, 0.77, 0.767], "by_temperature_w_per_m_k": {"100 K": 0.364, "150 K": 0.501, "200 K": 0.604, "250 K": 0.682, "300 K": 0.74, "400 K": 0.816, "500 K": 0.86, "600 K": 0.888}}, "dielectric_response": {"method": "Perturbation theory in r²SCAN+rVV10 by our DFT code, on a shifted 2×2×2 mesh, with the ions' part from the harmonic modes at Γ. One soft mode can dominate that part in a cell.", "known_error": "These weren't themselves checked against measurements. In 356 oxide cells both constants were a median 2% above those of a method in VASP, whose static constant erred by about 25% against measured oxides. That one was 1.6 to 1.8 times too high for five of nine films with much La or Zr, and only 0.4 to 0.6 of the four highest measured constants, those of Nb₂O₅, SrTa₂O₆, LaLuO₃ and a bismuth borate.", "electronic_dielectric_constant": 4.57, "static_dielectric_constant": 22.1, "mean_born_charges_e": {"Hf": 5.44, "O": -2.5, "Si": 4.02, "Ta": 6.19}}, "run_times": ["r²SCAN+rVV10 relaxation, perturbation theory with a field and Allen–Feldman sums in our DFT code (102 atoms): 584 s on 16 vCPUs (AMD EPYC)."]}